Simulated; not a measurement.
{"formula": "Rb3TaTe2Se2", "space_group": "Fmm2", "property": "refractive index and optical absorption", "method": {"name": "r²SCAN+rVV10 by independent particles, moved to HSE06's gap, without excitons, local fields, phonons or spin–orbit coupling", "program": "dft", "known_error": "In our tests on 54 crystals with direct gaps over 1.2 eV, it missed the refractive index measured below the gap by 3% on average, while Abbe numbers were about a quarter too high, and absorption near the edge was often only half the measured."}, "notes": ["If p, d or f levels of Te form a band edge, spin–orbit coupling mixes them, which can brighten a weak or forbidden transition, though not one that parity forbids, and can shrink the spread between polarisations.", "The onsets share the error of HSE06's gap. In our tests on 150 semiconductors to which it gave 1 to 4 eV, HSE06 missed the measured gap by 0.3 eV on average, and was up to about 1 eV too narrow in ionic ones.", "Coordinates of k are in the reciprocal axes of the conventional cell.", "The remaining notes are on the crystal's structure and ground state.", "The gap in r²SCAN+rVV10 is typically 20 to 30% too narrow, by our tests."], "caution": "Some of these results are doubtful; see the notes after them.", "values": {"refractive_index_at_long_wavelengths": 2.18, "electronic_permittivity": 4.77, "refractive_index_at_589_nm": 2.42, "refractive_index_at_589_nm_by_polarisation": {"along a": 2.34, "along b": 2.52, "along c": 2.38}, "birefringence_at_long_wavelengths": 0.071, "birefringence_at_589_nm": 0.179, "abbe_number": null, "onset_of_direct_absorption_at_1_per_μm_eV": 2.43, "onset_above_band_gap_eV": 0.03, "onset_of_direct_absorption_at_10_per_μm_eV": 2.86, "direct_absorption_at_589_nm_per_μm": 0, "efficiency_of_an_ideal_solar_cell_0.5_μm_thick_by_direct_absorption_percent": 13.5}, "structure": {"cell": {"a": 11.045, "b": 12.858, "c": 8.756}, "sites": [["Rb", "4a", 0, 0, 0], ["Rb", "8b", 0.25, 0.25, 0.0943], ["Ta", "4a", 0, 0, 0.5138], ["Te", "8c", 0, 0.1716, 0.3465], ["Se", "8d", 0.1745, 0, 0.6727]], "relaxed_in": "r²SCAN+rVV10", "starting_structure": "a calculated one from the Open Quantum Materials Database"}, "ground_state": {"method": "r²SCAN+rVV10", "program": "dft", "energy_above_hull_meV_per_atom": 29, "magnetic_order": "none"}, "notes_on_the_results": {"notes": ["Every transition is moved up by 0.46 eV, which makes the least direct gap 2.40 eV, as in HSE06. That is also its band gap.", "The transition across r²SCAN+rVV10's least direct gap, at the zone-boundary point k = (0, 0, 1), is weak: its Kane energy 2|p|²/m is 0.92 eV, as a mean over polarisations (0.00 along a, 2.8 along b and 0.00 along c). The first transition at that point whose mean Kane energy is 1 eV or more lies 0.41 eV higher.", "Some polarisation reaches 1 per μm at 2.40 eV, and at 2.76 eV all of them do, a spread of 0.36 eV. By axis, it is first reached at 2.60 eV along a, 2.40 eV along b and 2.76 eV along c.", "Up to 9 eV, the mean ε₂, smoothed by 0.1 eV, has 5 peaks, of which the lowest in energy and the most prominent are 5.0 at 3.4 eV, 7.0 at 4.2 eV, 5.1 at 4.9 eV and 6.7 at 6.7 eV.", "The mean index rises by 0.3117 from 656 to 486 nm, for an Abbe number of 4.5, which doesn't count, since the crystal absorbs at or near those wavelengths.", "Sunlight (AM1.5G) offers 7.5 mA/cm² above the band gap of 2.40 eV, of which a film 500 nm thick on a mirror, with no reflection at its front, absorbs 7.0. With only the radiative loss of a perfect absorber with that gap, a film's efficiency would be 13.5%.", "Spin–orbit coupling, which is left out, narrows the least direct gap by 0.11 eV, and may move the onsets by as much."]}, "run_times": {"this_property": ["HSE06 single point (8 atoms, 32 k-points): 17 s on 16 vCPUs (AMD EPYC).", "r²SCAN+rVV10 single point with independent-particle optics (8 atoms, 4×4×4 k-mesh, 110 bands, k·p interpolation between the k-points): 72 s on 4 vCPUs (AMD EPYC).", "r²SCAN+rVV10 single point with independent-particle optics (8 atoms, 4×4×4 k-mesh, 1 k-point for the optics, 23 empty bands): 37 s on 4 vCPUs (AMD EPYC).", "Together these used 12 vCPU-minutes."]}}